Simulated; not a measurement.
{"property": "hyperfine couplings of a paramagnetic defect, as ESR and ENDOR would see them", "host": "silicon", "formula": "Si", "defect": "Ga on a site of Si next to an interstitial Cr", "symbol": "Ga_Si–Cr_i", "charge": 0, "spin_S": "5/2", "method": "Every coupling is calculated by DFT, and not measured, in the plane-wave PAW program VASP 6.6.1 (a patched build), with the tensors as in Szász, Hornos, Marsman and Gali (Phys. Rev. B 88, 075202). Each is under its method's name: the screened hybrid HSE06; DD-PBE0, an unscreened hybrid with a share of 1/ε∞ = 0.089 of exact exchange (with ε∞ from HSE06 in our DFT code); the meta-GGA r²SCAN; or the GGA PBEsol. With less exact exchange a trapped carrier tends to spread further. The cell has 216 sites, on r²SCAN's lattice from our DFT code, with the Γ point alone, a cutoff of 400 eV and the PAW files Cr_pv, Ga_GW and Si_GW. The starting structure and the spin came from an earlier search over sites, shapes and spins, in r²SCAN and HSE06 in our DFT code. HSE06 relaxed it at that spin, aiming at forces under 0.05 eV/Å. Each method was then made self-consistent at that one structure and spin, from HSE06's orbitals. To show the one k-point's error, which is probably smaller in the hybrids, PBEsol was also run on a 2×2×2 Monkhorst–Pack mesh. The contact term includes VASP's perturbative term for the core's polarisation at Cr, which VASP finds with a GGA's potential in every method. It leaves out the frozen core's polarisation at Ga and Si. No quadrupole coupling is given for Ga, as the field gradient there depends too much on the PAW file or on spin–orbit coupling. No zero-field splitting is given, since this method can't give one for spins on heavier atoms or on separate anions. The calculation is scalar-relativistic, with no spin–orbit coupling, and so has no g shift and no orbital term. It has no vibrations either. Nuclear spins, moments and abundances are from EasySpin's table, after Stone (IAEA INDC(NDS)-0658 and 0650).", "lab_check": "For transition-metal guests' own nuclei, the method missed its check against 28 measured couplings: HSE06's median error in a coupling's size was 39%, with 8 within 30%. DD-PBE0's was 39%, r²SCAN's 51% and PBEsol's 48%. Even the 16 d³ and d⁵ ions of V to Fe, which have little orbital moment, were all too small in size in HSE06, by 30 to 57%. The 5 d⁷ and d⁸ ions of Co, Ni and Cu, whose orbital term is left out, were all too large, by 15 to 216%. For nuclei other than transition-metal guests' own, the method passed its check against 73 measured couplings of 45 centres: HSE06's median error in a coupling's size was 7%, with 65 within 30%. DD-PBE0's was 7%, r²SCAN's 10% and PBEsol's 19%. HSE06's median error in 16 measured quadrupole couplings' sizes was 8%, and 58 of 71 centres had the point group of their source's model. Signs weren't checked, and many of the measured values were read from abstracts or from others' tables. Another 8 measured centres have no finished calculation.", "known_error": "In tests in HSE06 on a few centres, the largest coupling of the atom with the most spin changed by up to 7% in a cell twice as large (5 centres, in SiC, AlN, Si₃N₄ and HfO₂), by up to 3% with a higher cutoff and finer grids (9 centres), and by under 1% when relaxed further (10). In the first two of those tests, weaker couplings changed by up to 11% and 6%. All of those were at the Γ point. For five more centres in smaller cells of InGaZnO₄, In₂O₃ and ZnO, three of them at a mean-value point, the higher cutoff and finer grids changed none by over 4%. In narrower gaps the spin reaches further, and the errors are larger: for Se⁺ in Si, in PBEsol, 512 sites on a mesh changed the nearest Si's coupling by about 20%, and a weaker one by over a factor of two. Each PAW file was tested on a few small radicals or free ions, against all-electron X2C in PySCF in the same functional, with the coupling's operator by our own code. Each isotope below has VASP's error in a for the worst test with s-like spin, and for the worst with pure p or d spin, whose a comes from polarisation alone, where there was such a test. Those errors are percentages of the all-electron HSE06 value, and a positive one lies on the side away from zero. With p or d spin, much of r²SCAN's and PBEsol's difference from HSE06 in a is this error in the core's treatment, so b and the atoms' spins compare the functionals more fairly. The field gradients weren't tested in that way. Quadrupole couplings of B, Zn, Ga, Ge and In may be somewhat off. Searching 61 defects again, with three times the random moves, found a lower state at 7 of their 183 stable charges (4%).", "definitions": "Couplings are for H = S·A·I, with the state's whole spin S, and include the sign of the isotope's magnetic moment. The isotropic part a is the contact term. The axial part b is half of the dipolar principal value of largest size, so an axial tensor has a + 2b along its axis and a − b across it. At g = 2, 28.0 MHz splits a line by 1 mT. Vzz is the electric field gradient's principal value of largest size, and η is |Vxx − Vyy|/|Vzz|. In the methods other than HSE06, b and Vzz are from the principal values whose axes lie nearest to HSE06's. An atom's spin is the net spin, in electrons, of all the space that is nearer to it than to any other atom, so a vacancy's is shared among its neighbours. The parts by angular momentum are those within its PAW sphere, which misses much of a diffuse orbital and can take in some of a neighbour's. Places are in Å from the defect's middle. They and the axes are in the Cartesian frame of the primitive cell below. A small v is a vacancy.", "notes": ["Spin lies in the d shell of Cr. Except in high-spin d⁵ and octahedral d³, the missing orbital term can change its couplings by up to a factor of three, or even their sign."], "structure_in_HSE06": {"in_words": "One Cr lies between the sites, with 9 Si at 2.50 to 2.76 Å and 1 Ga at 2.51 Å. One Ga lies on a 4-fold site of Si, with 4 Si at 2.33 to 2.47 Å and 1 Cr at 2.51 Å. Those two atoms are 2.51 Å apart.", "atoms_as_element_x_y_z_spin": ["Cr -0.72 -0.72 0.73 3.98", "Ga 0.72 0.72 -0.73 0.06", "Si 2.07 2.07 -2.07 -0.01", "Si -0.76 -0.76 -2.01 0.05", "Si 2.01 -0.76 0.76 0.05", "Si -0.76 2.01 0.76 0.05", "Si 0.70 -2.18 2.18 0.09", "Si -2.18 0.70 2.18 0.09", "Si -2.18 -2.17 -0.70 0.09", "Si -0.74 -0.74 3.48 0.05", "Si -0.74 -3.48 0.74 0.05", "Si -3.48 -0.74 0.74 0.05"]}, "spin_on_all_atoms_by_element": {"HSE06": {"Cr": 3.98, "Ga": 0.06, "Si": 0.96}, "DD-PBE0": {"Cr": 3.69, "Ga": 0.07, "Si": 1.24}, "r²SCAN": {"Cr": 3.74, "Ga": 0.07, "Si": 1.19}, "PBEsol": {"Cr": 3.26, "Ga": 0.09, "Si": 1.65}, "PBEsol on the mesh": {"Cr": 3.42, "Ga": 0.08, "Si": 1.49}}, "isotopes": {"⁶⁹Ga": {"I": "3/2", "γ/2π_MHz/T": 10.248, "Q_barn": 0.171, "natural_abundance_percent": 60.108, "tests_on_radicals": {"with s-like spin": {"all_electron_a_in_HSE06_MHz": 1783, "VASP's_error_percent": {"HSE06": 1, "r²SCAN": -4, "PBEsol": 1}}, "with pure p spin": {"all_electron_a_in_HSE06_MHz": -310, "VASP's_error_percent": {"HSE06": 6, "r²SCAN": 39, "PBEsol": 2}}, "VASP's_error_in_b_in_HSE06_percent": 3}}, "⁵³Cr": {"I": "3/2", "γ/2π_MHz/T": -2.411, "Q_barn": -0.15, "natural_abundance_percent": 9.501, "tests_on_radicals": {"with pure d spin": {"all_electron_a_in_HSE06_MHz": 62.9, "VASP's_error_percent": {"HSE06": 1, "r²SCAN": 27, "PBEsol": 7}}}}, "²⁹Si": {"I": "1/2", "γ/2π_MHz/T": -8.465, "natural_abundance_percent": 4.6832, "tests_on_radicals": {"with s-like spin": {"all_electron_a_in_HSE06_MHz": -416, "VASP's_error_percent": {"HSE06": 1, "r²SCAN": -5, "PBEsol": 2}}, "with pure p spin": {"all_electron_a_in_HSE06_MHz": -145, "VASP's_error_percent": {"HSE06": 3, "r²SCAN": -15, "PBEsol": 8}}, "VASP's_error_in_b_in_HSE06_percent": -1}}}, "about_the_shells": "No symmetry was imposed on the runs. The approximate point group has those of the crystal's operations that keep the nearby atoms within 0.07 Å (0.2 Å in a flexible network, if its bonds match), and the main spins and their couplings within 15%, in HSE06 or on a mesh if one was run. Spins and tensors are averaged over it, since the supercell and its k-point often have less symmetry than the defect. Where they split like nuclei by more than that, the group found is too low. A shell is the nuclei of one element that lie about as far from the defect's middle and whose principal values match within about 5% of the largest, by symmetry or by chance. Its values are their mean, and its place, neighbours and axis are those of one of them. Only the defect's own atoms, those with the most spin and the most strongly coupled are given, and none that lies nearly as close to the defect's image in the next cell. The values are for one frozen structure, whose spin can be gathered on fewer atoms than ESR finds. A real centre that hops or tunnels between like distortions shows their average, and one on another of the host's sites may differ.", "approximate_point_group": "C3v", "shells": [{"nucleus": "⁶⁹Ga", "count": 1, "role": "the defect's own", "place_Å": "0.72 0.72 -0.73", "from_the_nearest_atom_with_the_most_spin_Å": 2.51, "neighbours": "4 Si at 2.33 to 2.47 Å and 1 Cr at 2.51 Å", "spin_on_each_atom": {"HSE06": 0.06, "DD-PBE0": 0.073, "r²SCAN": 0.068, "PBEsol": 0.087, "PBEsol on the mesh": 0.081}, "spin_in_its_sphere_in_HSE06": {"s": -0.006, "p": 0.026, "d": 0.014}, "isotropic_a_MHz": {"HSE06": -18.9, "PBEsol": -8.64, "PBEsol on the mesh": -12.7}, "axial_b_MHz": {"HSE06": -1.28, "DD-PBE0": -1.86, "r²SCAN": -1.92, "PBEsol": -2.34, "PBEsol on the mesh": -2.07}, "principal_values_in_HSE06_MHz": [-21.5, -17.6, -17.6], "axis_of_b_in_HSE06": "0.58 0.58 -0.58"}, {"nucleus": "⁵³Cr", "count": 1, "role": "the defect's own and the one with the most spin in HSE06", "place_Å": "-0.72 -0.72 0.73", "neighbours": "9 Si at 2.50 to 2.76 Å and 1 Ga at 2.51 Å", "spin_on_each_atom": {"HSE06": 3.978, "DD-PBE0": 3.686, "r²SCAN": 3.739, "PBEsol": 3.26, "PBEsol on the mesh": 3.425}, "spin_in_its_sphere_in_HSE06": {"s": 0.033, "p": 0.038, "d": 3.722}, "isotropic_a_MHz": {"HSE06": 17.5, "DD-PBE0": 14.9, "r²SCAN": 7.53, "PBEsol": 13.2, "PBEsol on the mesh": 13.7}, "core's_part_of_a_in_HSE06_MHz": 42.6, "axial_b_MHz": {"HSE06": -0.15, "DD-PBE0": -0.04, "r²SCAN": -0.07, "PBEsol": 0.15, "PBEsol on the mesh": 0.02}, "principal_values_in_HSE06_MHz": [17.7, 17.7, 17.2], "axis_of_b_in_HSE06": "0.58 0.58 -0.58", "quadrupole_coupling_eQVzz/h_MHz": {"HSE06": 3.07, "DD-PBE0": 2.71, "r²SCAN": 2.63, "PBEsol": 2.2, "PBEsol on the mesh": 2.71}, "η_in_HSE06": 0.0}, {"nucleus": "²⁹Si", "count": 3, "place_Å": "-2.18 -2.17 -0.70", "from_the_nearest_atom_with_the_most_spin_Å": 2.5, "neighbours": "4 Si at 2.32 to 2.42 Å and 1 Cr at 2.50 Å", "spin_on_each_atom": {"HSE06": 0.088, "DD-PBE0": 0.107, "r²SCAN": 0.104, "PBEsol": 0.126, "PBEsol on the mesh": 0.119}, "spin_in_its_sphere_in_HSE06": {"s": -0.005, "p": 0.014, "d": 0.01}, "isotropic_a_MHz": {"HSE06": 9.05, "DD-PBE0": 7.79, "r²SCAN": 7.97, "PBEsol": 5.3, "PBEsol on the mesh": 5.61}, "axial_b_MHz": {"HSE06": 0.64, "DD-PBE0": 0.86, "r²SCAN": 0.85, "PBEsol": 1.06, "PBEsol on the mesh": 0.91}, "principal_values_in_HSE06_MHz": [10.3, 8.68, 8.15], "axis_of_b_in_HSE06": "0.61 0.61 0.50"}, {"nucleus": "²⁹Si", "count": 3, "place_Å": "2.03 -3.52 3.52", "from_the_nearest_atom_with_the_most_spin_Å": 4.82, "neighbours": "4 Si at 2.32 to 2.35 Å", "spin_on_each_atom": {"HSE06": 0.013, "DD-PBE0": 0.02, "r²SCAN": 0.017, "PBEsol": 0.029, "PBEsol on the mesh": 0.027}, "spin_in_its_sphere_in_HSE06": {"s": 0.003, "p": 0.001, "d": 0.002}, "isotropic_a_MHz": {"HSE06": -5.32, "DD-PBE0": -5.91, "r²SCAN": -6.09, "PBEsol": -6.16, "PBEsol on the mesh": -6.44}, "axial_b_MHz": {"HSE06": -0.32, "DD-PBE0": -0.44, "r²SCAN": -0.38, "PBEsol": -0.59, "PBEsol on the mesh": -0.52}, "principal_values_in_HSE06_MHz": [-5.96, -5.0, -5.0], "axis_of_b_in_HSE06": "0.57 -0.58 0.58"}, {"nucleus": "²⁹Si", "count": 3, "place_Å": "-3.48 -0.74 0.74", "from_the_nearest_atom_with_the_most_spin_Å": 2.76, "neighbours": "4 Si at 2.35 to 2.42 Å and 1 Cr at 2.76 Å", "spin_on_each_atom": {"HSE06": 0.053, "DD-PBE0": 0.063, "r²SCAN": 0.06, "PBEsol": 0.071, "PBEsol on the mesh": 0.069}, "spin_in_its_sphere_in_HSE06": {"s": -0.001, "p": 0.006, "d": 0.005}, "isotropic_a_MHz": {"HSE06": 1.68, "DD-PBE0": 2.2, "r²SCAN": 2.54, "PBEsol": 2.17, "PBEsol on the mesh": 1.41}, "axial_b_MHz": {"HSE06": -1.35, "DD-PBE0": -1.46, "r²SCAN": -1.55, "PBEsol": -1.52, "PBEsol on the mesh": -1.41}, "principal_values_in_HSE06_MHz": [3.25, 2.8, -1.03], "axis_of_b_in_HSE06": "0.00 0.71 0.71"}, {"nucleus": "²⁹Si", "count": 3, "place_Å": "-4.83 0.63 -0.63", "from_the_nearest_atom_with_the_most_spin_Å": 4.53, "neighbours": "4 Si at 2.36 Å", "spin_on_each_atom": {"HSE06": 0.008, "DD-PBE0": 0.01, "r²SCAN": 0.009, "PBEsol": 0.011, "PBEsol on the mesh": 0.012}, "spin_in_its_sphere_in_HSE06": {"s": 0.001, "d": 0.001}, "isotropic_a_MHz": {"HSE06": -2.78, "DD-PBE0": -3.53, "r²SCAN": -3.62, "PBEsol": -4.35, "PBEsol on the mesh": -3.81}, "axial_b_MHz": {"HSE06": -0.19, "DD-PBE0": -0.18, "r²SCAN": -0.16, "PBEsol": -0.13, "PBEsol on the mesh": -0.17}, "principal_values_in_HSE06_MHz": [-3.17, -2.66, -2.52], "axis_of_b_in_HSE06": "0.78 -0.44 0.44"}, {"nucleus": "²⁹Si", "count": 3, "place_Å": "-4.83 -2.11 2.11", "from_the_nearest_atom_with_the_most_spin_Å": 4.55, "neighbours": "4 Si at 2.35 to 2.36 Å", "spin_on_each_atom": {"HSE06": 0.008, "DD-PBE0": 0.01, "r²SCAN": 0.009, "PBEsol": 0.011, "PBEsol on the mesh": 0.012}, "spin_in_its_sphere_in_HSE06": {"s": 0.001, "p": 0.001, "d": 0.001}, "isotropic_a_MHz": {"HSE06": -2.68, "DD-PBE0": -3.27, "r²SCAN": -3.37, "PBEsol": -3.81, "PBEsol on the mesh": -3.86}, "axial_b_MHz": {"HSE06": -0.19, "DD-PBE0": -0.18, "r²SCAN": -0.16, "PBEsol": -0.14, "PBEsol on the mesh": -0.16}, "principal_values_in_HSE06_MHz": [-3.05, -2.56, -2.42], "axis_of_b_in_HSE06": "0.80 0.43 -0.43"}, {"nucleus": "²⁹Si", "count": 3, "place_Å": "2.01 -0.76 0.76", "from_the_nearest_atom_with_the_most_spin_Å": 2.74, "neighbours": "3 Si at 2.34 to 2.39 Å, 1 Ga at 2.47 Å and 1 Cr at 2.74 Å", "spin_on_each_atom": {"HSE06": 0.054, "DD-PBE0": 0.067, "r²SCAN": 0.064, "PBEsol": 0.077, "PBEsol on the mesh": 0.074}, "spin_in_its_sphere_in_HSE06": {"s": -0.001, "p": 0.008, "d": 0.004}, "isotropic_a_MHz": {"HSE06": 1.05, "DD-PBE0": 1.14, "r²SCAN": 1.23, "PBEsol": 1.47, "PBEsol on the mesh": 0.19}, "axial_b_MHz": {"HSE06": -1.53, "DD-PBE0": -1.71, "r²SCAN": -1.81, "PBEsol": -1.86, "PBEsol on the mesh": -1.7}, "principal_values_in_HSE06_MHz": [2.84, 2.31, -2.01], "axis_of_b_in_HSE06": "-0.05 -0.71 0.71"}], "agreement_between_methods": {"about": "Each is against HSE06. The overlap is 1 − Σ|s − s′|/Σ(|s| + |s′|) over all atoms, and is 1 where their spins are the same. The counts and the mean are over the shells above that have a principal value of 5 MHz or more in HSE06, and the mean is of the changes' sizes, in the principal value whose axis lies nearest to that of HSE06's largest.", "DD-PBE0": {"overlap_of_the_atoms'_spins": 0.94, "shells_with_the_same_sign_of_a": "4 of 4", "same_strongest_shell": true, "mean_change_in_the_largest_principal_value_percent": 13}, "r²SCAN": {"overlap_of_the_atoms'_spins": 0.95, "shells_with_the_same_sign_of_a": "4 of 4", "same_strongest_shell": true, "mean_change_in_the_largest_principal_value_percent": 22}, "PBEsol": {"overlap_of_the_atoms'_spins": 0.86, "shells_with_the_same_sign_of_a": "4 of 4", "same_strongest_shell": false, "mean_change_in_the_largest_principal_value_percent": 29}}, "host_crystal": {"space_group": "Fd-3m", "primitive_cell_Å": ["0.0000 2.7221 -2.7221", "-2.7221 -2.7221 0.0000", "0.0000 2.7221 2.7221"], "supercell_matrix": [[-3, -6, -3], [-3, 0, 3], [-3, 0, -3]], "nearest_image_Å": 16.3}, "run_times": ["a rough start in PBEsol or PBEsol+U, an HSE06 relaxation, and the couplings in HSE06 and then in the three other methods, and in PBEsol on a mesh, in VASP (217 atoms): 10,190 s on 32 vCPUs (AMD EPYC)."]}